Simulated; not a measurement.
{"formula": "Ti3InB", "space_group": "Pm-3m", "property": "plasma frequency and Fermi velocity", "method": {"name": "r²SCAN", "program": "The DFT code and BoltzTraP2 26.3.1", "known_error": "In our tests on 28 metals, its plasma frequencies missed the measured ones by 13% in the median and were mostly too high, most of all in the magnets Fe and FeSn, at 1.7 and 2.6 times the measured."}, "notes": ["BoltzTraP2 interpolated the bands from 7106 irreducible k-points. The sums over the Fermi surface are at 300 K, without spin–orbit coupling, averaged over magnetic domains. The plasma frequency is Drude's, unscreened. All electrons are taken to have one mean free path λ, which isn't calculated. Correlations that make electrons heavier are left out.", "These are the figures of the magnetic order that is given, and can change much with that order."], "caution": "Some of these results are doubtful; see the notes after them.", "structure": {"cell": {"a": 4.32}, "sites": [["Ti", "3c", 0, 0.5, 0.5], ["In", "1a", 0, 0, 0], ["B", "1b", 0.5, 0.5, 0.5]], "relaxed_in": "r²SCAN", "starting_structure": "a calculated one, made by putting other elements into a structure from the Materials Project or the Crystallography Open Database and relaxing it with the learned potential PET-OMat"}, "values": {"plasma_frequency_eV": 1.35, "rms_fermi_velocity_1e5_m_per_s": 2.16, "resistivity_times_mean_free_path_1e-16_ohm_m2": 64.0}, "ground_state": {"method": "r²SCAN", "program": "dft", "energy_above_hull_meV_per_atom": 21, "magnetic_order": "antiferromagnetic"}, "notes_on_the_results": {"notes": ["On their own k-mesh, these sums have 0.24 states per eV and atom at the Fermi level.", "In this method it has few carriers, whose number rests on a slight overlap of the bands, so these figures are only rough.", "The remaining notes are on the crystal's structure and ground state.", "DFT often gives a metal weak moments that the real one lacks, so this one's may not be real.", "In its magnetic order, a distortion strains the crystal by up to 0.3%, which is averaged out in the structure that is given."]}, "run_times": {"this_property": ["r²SCAN single point with band energies, 19 runs (10 atoms, 8×8×8 k-mesh, spin-polarised): from 11 s (bands at 65 k-points) to 46 s (bands at 1,015 k-points) on 16 vCPUs (AMD EPYC), summing to 9.4 min.", "BoltzTraP2, band interpolation and Boltzmann transport, 5 runs (10 atoms): from 5 s (10 bands, 65 irreducible k-points) to 48 s (10 bands, 2,496 irreducible k-points) on 4 vCPUs (AMD EPYC), summing to 71 s.", "BoltzTraP2, band interpolation and Boltzmann transport (10 atoms, 10 bands, 7,106 irreducible k-points): 4.4 min on 32 vCPUs (AMD EPYC).", "Together these used 5.0 vCPU-hours."]}}